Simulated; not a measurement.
{"series": "Guests making the same hops into vacancies of amorphous Cu₅₀Ta₅₀, in which only the guest changes", "guest": "V", "host": "amorphous Cu₅₀Ta₅₀", "what": "One V atom on a site of Cu or Ta, hopping into a vacancy of that site's element beside it. A real glass needn't diffuse by vacancies, which can close up, above all when it's warm.", "method": "Plane-wave PAW DFT in our DFT code, in neutral cells at the host's own lattice, with a Gaussian smearing of 0.1 eV and no vibrational terms. r²SCAN relaxed the atoms to about 0.025 eV/Å, and ran climbing-image elastic bands to 0.06, at the one k-point (¼, ¼, ¼) and without the program's default test that a top has only one unstable direction. Its energies are single points with a search for lower electronic states, on a shifted 2×2×2 mesh, with a smooth cutoff centred on 510 eV, and are extrapolated to no smearing. PBEsol and RPBE have the same structures, scaled to the host's volume in that functional, with no relaxation or search of their own, so a very low barrier can come out negative. They start from r²SCAN's state, or for a foreign guest from V to Ni afresh, with a moment on it.", "search": "The learned potential PET-MAD-S 1.6 tried 24 random vacancies, each with up to three of its nearest like atoms. 12 stayed open at both ends of a hop with a barrier, and each took its easiest such hop. r²SCAN ran 10 of them for the host's own atom, and these are among those that it confirmed. So they aren't a fair sample of all its sites, and probably favour that atom over a guest. A guest starts from that atom's band. The potential also relaxed three bowed paths for it, and r²SCAN ran the lowest that went another way, if that was about as low. Other neighbours' hops, and the vacancy's way back round the guest, weren't tried.", "definitions": "The substitution energy is that of exchanging a host atom for the guest, with both elements as reservoirs. It and the binding count from any lower state to which the host relaxed once its atom was put back (host_settled_by_eV). A vacancy's formation energy is against its own element too. The binding is positive where the guest makes the vacancy cheaper to form. The barrier is the path's top over its start. The activation over the host's own atom is the guest's barrier, less that atom's on the same hop and less the binding. An element's reference is its crystal, relaxed in each functional: body-centred cubic V; face-centred cubic Cu; body-centred cubic Ta. A rate is (kT/h) exp(−barrier/kT), with that prefactor assumed, for a guest that is already at the start. It ignores the hop back, and so is no rate of diffusion. Neighbours lie within 0.45 Å of the sum of the two covalent radii. Charges and volumes are Bader's, and are null where the program warned of unstable basins at or beside the guest, and for Be, whose charges proved erratic. Moments are Hirshfeld's, and in a host that is otherwise no magnet a small one on the cell alone may be an artefact. atoms_near lists those within 3.6 Å of the guest, by their x, y and z from it in Å. band is at the one k-point, and gives each image's distance of the guest from its start in Å, and its energy in eV. Of the other bands, an unfinished one was usually stopped as too high, so its top is no saddle, and one to no well ends under 0.05 eV below its top. band's_warnings are the program's own codes. estimated_change_at_a_relaxed_volume_eV comes from the pressures and the bulk modulus, and isn't included in any value.", "lab_check": "This missed its check. In 14 cases in glasses of metals alone, changes between guests in the main method's mean activation over the host's own atom were set against those in measured activation energies of diffusion (Hahn et al., 1987; Dörner and Mehrer, 1991; Sharma et al., 1994; Faupel et al., 2003). They were off by a mean of 0.28 eV, or 99% of their measured size, and 3 of the 6 over 0.3 eV had the right sign. No barrier, binding, substitution energy or vacancy's energy was checked by itself.", "known_errors": "Sites differ, and one guest's barriers in one host scatter by a median 60% of their mean. A missed path leaves a barrier too high. Twice as many bowed paths from another seed moved 48 barriers by a mean of 0.000 eV (0.0% of their mean size). Going from the one k-point to the mesh moved 1309 barriers of voids and vacancies by a mean of 0.05 eV (5% of their mean size), and a 3×3×3 mesh then moved 16 voids' barriers by a mean of 0.02 eV (1% of their mean size). VASP's r²SCAN, on the same structures, differed from 23 barriers by a mean of 0.005 eV (0.5% of their mean size). The test of a top's order left 13 voids' barriers unchanged, 12 of them in metallic glasses. Three more, in trial cells of nitrides, gave no comparison, as the repeat found a lower start. No larger cell was tried.", "the_host": {"cells": "3 periodic cells with no surface, chosen from four or five for a low energy and no strong Bragg peak, though so small a cell can be partly ordered or demixed. Learned potentials quenched them from the melt (NEP89, under 1 GPa, at about 2 K/ps; PET-MAD-S 1.6 at about 50 K/ps). The learned PET-MAD-S 1.6 annealed each briefly and kept whichever of 550 or more local disturbances, swaps of unlike atoms among them, lowered it, and r²SCAN relaxed it to about zero stress. Such a glass can still settle further, and a deposited film can be more porous, less pure or crystalline.", "atoms_in_a_cell": {"Cu": 50, "Ta": 50}, "in_r²SCAN_without_spin": {"density_g_cm3": 13.54, "one_cell's_rough_bulk_modulus_GPa": 190, "states_at_the_Fermi_level_per_eV_and_atom": 0.66}}, "over_the_hops": {"on_Cu_sites": {"substitution_energy_eV": {"count": 2, "mean": {"r²SCAN": 0.18, "PBEsol": 0.24, "RPBE": 0.19}, "r²SCAN's_range": [0.15, 0.22], "r²SCAN's_standard_error": 0.03, "methods'_agreement_beyond_0.05_eV": {"on_each_member's_sign": {"agree": 2, "disagree": 0}, "on_each_pair's_order": {"agree": 0, "disagree": 0, "too_close_to_tell": 1}}}, "binding_to_the_vacancy_eV": {"count": 1, "mean": {"r²SCAN": -0.13, "PBEsol": -0.1, "RPBE": -0.12}, "methods'_agreement_beyond_0.05_eV": {"on_each_member's_sign": {"agree": 1, "disagree": 0}}}, "barrier_eV": {"count": 1, "mean": {"r²SCAN": 1.02, "PBEsol": 1.04, "RPBE": 0.94}, "methods'_agreement_beyond_0.05_eV": {"on_each_member's_sign": {"agree": 1, "disagree": 0}}}, "activation_over_the_host's_own_atom_eV": {"count": 1, "mean": {"r²SCAN": 0.01, "PBEsol": 0.04, "RPBE": 0.09}, "methods'_agreement_beyond_0.05_eV": {"on_each_member's_sign": {"agree": 0, "disagree": 0, "too_close_to_tell": 1}}}}, "on_Ta_sites": {"substitution_energy_eV": {"count": 2, "mean": {"r²SCAN": 0.08, "PBEsol": 0.13, "RPBE": 0.11}, "r²SCAN's_range": [0.03, 0.13], "r²SCAN's_standard_error": 0.05, "methods'_agreement_beyond_0.05_eV": {"on_each_member's_sign": {"agree": 1, "disagree": 0, "too_close_to_tell": 1}, "on_each_pair's_order": {"agree": 0, "disagree": 0, "too_close_to_tell": 1}}}, "binding_to_the_vacancy_eV": {"count": 2, "mean": {"r²SCAN": -0.19, "PBEsol": -0.38, "RPBE": -0.25}, "r²SCAN's_range": [-0.25, -0.14], "r²SCAN's_standard_error": 0.06, "methods'_agreement_beyond_0.05_eV": {"on_each_member's_sign": {"agree": 2, "disagree": 0}, "on_each_pair's_order": {"agree": 1, "disagree": 0}}}, "barrier_eV": {"count": 2, "mean": {"r²SCAN": 0.4, "PBEsol": 0.42, "RPBE": 0.39}, "r²SCAN's_range": [0.16, 0.65], "r²SCAN's_standard_error": 0.25, "methods'_agreement_beyond_0.05_eV": {"on_each_member's_sign": {"agree": 2, "disagree": 0}, "on_each_pair's_order": {"agree": 1, "disagree": 0}}}, "activation_over_the_host's_own_atom_eV": {"count": 2, "mean": {"r²SCAN": 0.18, "PBEsol": 0.42, "RPBE": 0.24}, "r²SCAN's_range": [0.08, 0.27], "r²SCAN's_standard_error": 0.1, "methods'_agreement_beyond_0.05_eV": {"on_each_member's_sign": {"agree": 2, "disagree": 0}, "on_each_pair's_order": {"agree": 1, "disagree": 0}}}}}, "hops": [{"hop": 1, "cell": 1, "between_sites_of": "Cu", "no_barrier": "From both sites the guest relaxed to within 1 Å of one place, so it makes no hop between them.", "no_binding": "The guest's places with and without the vacancy are 1.8 Å apart, so the difference between two sites would count as binding.", "doubts": ["At the start, the guest lies over 1 Å from its place in the hop of the host's own atom."], "substitution_energy_eV": {"r²SCAN": 0.15, "PBEsol": 0.26, "RPBE": 0.19}, "barrier_of_the_host's_own_atom_eV": {"r²SCAN": 0.41, "PBEsol": 0.36, "RPBE": 0.22}, "vacancy's_formation_energy_with_no_guest_eV": {"r²SCAN": 1.81, "PBEsol": 1.83, "RPBE": 1.63}, "in_r²SCAN": {"with_no_vacancy": {"distance_from_the_site_Å": 0.1, "neighbours": {"Cu": {"count": 5, "shortest_Å": 2.49, "mean_Å": 2.62}, "Ta": {"count": 8, "shortest_Å": 2.65, "mean_Å": 2.93}}, "charge_e": null, "moment_μB": 1.5, "cell's_moment_μB": 2.0, "moment's_size_in_each_method_μB": {"r²SCAN": 1.5, "PBEsol": 0.0, "RPBE": 0.5}}, "at_the_start": {"neighbours": {"Cu": {"count": 1, "shortest_Å": 2.98, "mean_Å": 2.98}, "Ta": {"count": 10, "shortest_Å": 2.54, "mean_Å": 2.91}}, "charge_e": 0.35, "volume_Å³": 13.8, "moment_μB": 0.7, "cell's_moment_μB": 0.3, "moment's_size_in_each_method_μB": {"r²SCAN": 0.7, "PBEsol": 0.0, "RPBE": 0.0}, "atoms_near": "Ta 2.05 -0.74 1.30; Ta -2.38 1.13 -0.15; Ta 2.01 -0.38 -1.85; Ta 0.64 -2.62 -0.78; Ta -0.62 2.18 1.78; Ta -1.07 -0.77 -2.58; Ta -2.28 -1.82 -0.32; Cu -0.65 1.81 -2.27; Ta -1.99 -0.30 2.35; Ta -0.21 -2.50 1.99; Ta 2.76 1.93 0.44; Cu -0.81 3.41 -0.54"}}}, {"hop": 2, "cell": 1, "between_sites_of": "Ta", "barrier_eV": {"r²SCAN": 0.65, "PBEsol": 0.64, "RPBE": 0.61}, "end_over_start_eV": {"r²SCAN": 0.21, "PBEsol": 0.22, "RPBE": 0.21}, "substitution_energy_eV": {"r²SCAN": 0.13, "PBEsol": 0.15, "RPBE": 0.14}, "binding_to_the_vacancy_eV": {"r²SCAN": -0.25, "PBEsol": -0.46, "RPBE": -0.33}, "activation_over_the_host's_own_atom_eV": {"r²SCAN": 0.27, "PBEsol": 0.53, "RPBE": 0.33}, "barrier_of_the_host's_own_atom_eV": {"r²SCAN": 0.62, "PBEsol": 0.58, "RPBE": 0.61}, "vacancy's_formation_energy_with_no_guest_eV": {"r²SCAN": 2.24, "PBEsol": 2.27, "RPBE": 2.0}, "log10_of_the_hop's_rate_per_s": {"100 °C": {"r²SCAN": 4.1, "PBEsol": 4.2, "RPBE": 4.6, "spread": 0.5}, "400 °C": {"r²SCAN": 8.3, "PBEsol": 8.3, "RPBE": 8.6, "spread": 0.3}}, "in_r²SCAN": {"with_no_vacancy": {"distance_from_the_site_Å": 0.0, "neighbours": {"Cu": {"count": 4, "shortest_Å": 2.59, "mean_Å": 2.68}, "Ta": {"count": 10, "shortest_Å": 2.47, "mean_Å": 3.0}}, "charge_e": null, "moment_μB": 0.0}, "at_the_start": {"neighbours": {"Cu": {"count": 4, "shortest_Å": 2.64, "mean_Å": 2.68}, "Ta": {"count": 9, "shortest_Å": 2.68, "mean_Å": 3.11}}, "charge_e": 0.8, "volume_Å³": 13.3, "moment_μB": 1.9, "cell's_moment_μB": 1.8, "moment's_size_in_each_method_μB": {"r²SCAN": 1.9, "PBEsol": 0.9, "RPBE": 1.5}, "atoms_near": "Cu 0.96 -2.03 1.38; Cu -0.95 -0.75 2.39; Ta 1.41 2.27 0.20; Cu -0.09 -0.77 -2.58; Cu 0.02 1.57 -2.20; Ta -2.85 0.49 0.77; Ta -2.42 0.40 -1.78; Ta 1.90 -2.18 -1.07; Ta -1.34 2.80 -0.16; Ta -0.68 1.96 2.32; Ta 1.54 0.24 2.71; Ta 2.54 0.61 -2.12; Ta 3.41 0.05 0.58"}, "at_the_top": {"neighbours": {"Cu": {"count": 4, "shortest_Å": 2.55, "mean_Å": 2.76}, "Ta": {"count": 5, "shortest_Å": 2.76, "mean_Å": 3.04}}, "charge_e": 0.86, "volume_Å³": 13.9, "moment_μB": 2.0, "cell's_moment_μB": 1.4, "moment's_size_in_each_method_μB": {"r²SCAN": 2.1, "PBEsol": 1.1, "RPBE": 1.7}, "atoms_near": "Cu 0.69 0.13 -2.45; Cu -0.15 0.15 2.65; Cu 1.78 -1.09 1.65; Ta -1.74 1.40 -1.61; Ta -2.15 1.41 1.03; Ta 2.68 -1.21 -0.80; Cu 0.79 2.39 -1.90; Ta 0.61 -3.19 0.19; Cu -0.32 -2.26 2.43; Ta -3.17 -0.92 -0.64; Cu -2.36 -0.83 2.30; Cu -1.49 -2.78 -1.30"}, "moving_most_across_the_top": "the guest", "at_the_end": {"neighbours": {"Cu": {"count": 7, "shortest_Å": 2.6, "mean_Å": 2.89}, "Ta": {"count": 7, "shortest_Å": 2.73, "mean_Å": 3.04}}, "charge_e": 0.83, "volume_Å³": 13.1, "moment_μB": 1.8, "cell's_moment_μB": 1.7, "moment's_size_in_each_method_μB": {"r²SCAN": 1.8, "PBEsol": 0.7, "RPBE": 1.4}}, "jump_Å": 2.1, "neighbours_left_behind": 7, "other_atoms_that_moved_over_1_Å": [], "band": [[0.0, 0.0], [0.3, 0.1], [0.8, 0.45], [1.2, 0.64], [1.6, 0.51], [1.9, 0.23], [2.1, 0.15]], "moved_with_spin": true, "rise_in_the_cell's_pressure_from_start_to_top_GPa": -0.01, "estimated_change_at_a_relaxed_volume_eV": {"barrier": 0.0}}}, {"hop": 3, "cell": 2, "between_sites_of": "Ta", "barrier_eV": {"r²SCAN": 0.16, "PBEsol": 0.19, "RPBE": 0.17}, "end_over_start_eV": {"r²SCAN": -0.36, "PBEsol": -0.43, "RPBE": -0.43}, "substitution_energy_eV": {"r²SCAN": 0.03, "PBEsol": 0.11, "RPBE": 0.08}, "binding_to_the_vacancy_eV": {"r²SCAN": -0.14, "PBEsol": -0.3, "RPBE": -0.18}, "activation_over_the_host's_own_atom_eV": {"r²SCAN": 0.08, "PBEsol": 0.3, "RPBE": 0.15}, "barrier_of_the_host's_own_atom_eV": {"r²SCAN": 0.22, "PBEsol": 0.18, "RPBE": 0.2}, "vacancy's_formation_energy_with_no_guest_eV": {"r²SCAN": 2.41, "PBEsol": 2.34, "RPBE": 2.19}, "log10_of_the_hop's_rate_per_s": {"100 °C": {"r²SCAN": 10.8, "PBEsol": 10.3, "RPBE": 10.6, "spread": 0.5}, "400 °C": {"r²SCAN": 12.0, "PBEsol": 11.7, "RPBE": 11.9, "spread": 0.3}}, "in_r²SCAN": {"with_no_vacancy": {"distance_from_the_site_Å": 0.1, "neighbours": {"Cu": {"count": 6, "shortest_Å": 2.45, "mean_Å": 2.7}, "Ta": {"count": 7, "shortest_Å": 2.73, "mean_Å": 2.96}}, "charge_e": 0.64, "volume_Å³": 12.1, "moment_μB": 1.4, "cell's_moment_μB": 1.2, "moment's_size_in_each_method_μB": {"r²SCAN": 1.4, "PBEsol": 0.0, "RPBE": 0.4}}, "at_the_start": {"neighbours": {"Cu": {"count": 6, "shortest_Å": 2.51, "mean_Å": 2.78}, "Ta": {"count": 5, "shortest_Å": 2.75, "mean_Å": 2.86}}, "charge_e": 0.72, "volume_Å³": 13.1, "moment_μB": 1.8, "cell's_moment_μB": 1.5, "moment's_size_in_each_method_μB": {"r²SCAN": 1.8, "PBEsol": 0.7, "RPBE": 1.4}, "atoms_near": "Cu 0.84 -1.33 1.96; Cu 0.82 1.15 2.20; Cu -1.86 1.83 -0.64; Cu 2.29 0.85 -1.24; Ta -1.95 -0.48 -1.88; Ta -0.36 -2.73 -0.22; Ta 0.73 -1.26 -2.44; Cu -1.41 1.95 1.67; Ta 0.67 2.90 0.00; Ta 0.19 1.58 -2.51; Cu 3.01 -0.74 0.83; Cu 2.89 1.70 0.99"}, "at_the_top": {"neighbours": {"Cu": {"count": 4, "shortest_Å": 2.51, "mean_Å": 2.61}, "Ta": {"count": 8, "shortest_Å": 2.62, "mean_Å": 3.15}}, "charge_e": 0.74, "volume_Å³": 13.4, "moment_μB": 1.9, "cell's_moment_μB": 1.9, "moment's_size_in_each_method_μB": {"r²SCAN": 1.9, "PBEsol": 1.1, "RPBE": 1.6}, "atoms_near": "Cu 1.56 -1.18 1.58; Cu -1.20 2.04 -1.00; Ta -1.29 -0.32 -2.26; Cu 1.46 1.29 1.82; Cu -0.76 2.21 1.32; Ta 0.32 -2.62 -0.55; Ta -2.45 -1.86 -0.17; Ta 1.37 -1.11 -2.73; Ta -0.86 -2.29 2.18; Ta 1.35 3.03 -0.31; Cu 2.90 0.92 -1.46; Ta 0.87 1.74 -2.84; Ta -3.43 0.87 -0.01"}, "moving_most_across_the_top": "the guest", "at_the_end": {"neighbours": {"Cu": {"count": 6, "shortest_Å": 2.55, "mean_Å": 2.87}, "Ta": {"count": 7, "shortest_Å": 2.63, "mean_Å": 2.97}}, "charge_e": 0.72, "volume_Å³": 12.8, "moment_μB": 1.5, "cell's_moment_μB": 1.2, "moment's_size_in_each_method_μB": {"r²SCAN": 1.5, "PBEsol": 0.0, "RPBE": 0.9}}, "jump_Å": 2.01, "neighbours_left_behind": 5, "other_atoms_that_moved_over_1_Å": [], "band": [[0.0, 0.0], [0.5, 0.08], [0.8, 0.11], [1.0, 0.07], [1.5, -0.25], [1.8, -0.38], [2.0, -0.42]], "moved_with_spin": true, "rise_in_the_cell's_pressure_from_start_to_top_GPa": 0.01, "estimated_change_at_a_relaxed_volume_eV": {"barrier": 0.0}}}, {"hop": 4, "cell": 3, "between_sites_of": "Cu", "barrier_eV": {"r²SCAN": 1.02, "PBEsol": 1.04, "RPBE": 0.94}, "end_over_start_eV": {"r²SCAN": 0.38, "PBEsol": 0.48, "RPBE": 0.33}, "substitution_energy_eV": {"r²SCAN": 0.22, "PBEsol": 0.22, "RPBE": 0.2}, "binding_to_the_vacancy_eV": {"r²SCAN": -0.13, "PBEsol": -0.1, "RPBE": -0.12}, "activation_over_the_host's_own_atom_eV": {"r²SCAN": 0.01, "PBEsol": 0.04, "RPBE": 0.09}, "barrier_of_the_host's_own_atom_eV": {"r²SCAN": 1.14, "PBEsol": 1.1, "RPBE": 0.97}, "vacancy's_formation_energy_with_no_guest_eV": {"r²SCAN": 0.45, "PBEsol": 0.48, "RPBE": 0.47}, "log10_of_the_hop's_rate_per_s": {"100 °C": {"r²SCAN": -0.8, "PBEsol": -1.1, "RPBE": 0.2, "spread": 1.3}, "400 °C": {"r²SCAN": 5.5, "PBEsol": 5.4, "RPBE": 6.1, "spread": 0.7}}, "in_r²SCAN": {"with_no_vacancy": {"distance_from_the_site_Å": 0.1, "neighbours": {"Cu": {"count": 6, "shortest_Å": 2.45, "mean_Å": 2.64}, "Ta": {"count": 6, "shortest_Å": 2.5, "mean_Å": 2.74}}, "charge_e": 0.43, "volume_Å³": 11.3, "moment_μB": 0.0}, "at_the_start": {"neighbours": {"Cu": {"count": 5, "shortest_Å": 2.43, "mean_Å": 2.6}, "Ta": {"count": 6, "shortest_Å": 2.52, "mean_Å": 2.71}}, "charge_e": 0.3, "volume_Å³": 11.7, "moment_μB": 0.0, "atoms_near": "Cu -0.71 0.60 -2.25; Cu 1.24 1.48 1.61; Ta 1.59 -1.40 1.37; Cu 1.32 1.99 -0.86; Ta 1.32 -1.04 -1.91; Ta -1.27 0.10 2.21; Cu -1.17 -2.19 0.89; Ta -1.17 2.40 -0.08; Ta -2.63 -0.15 -0.55; Cu -1.09 -2.22 -1.51; Ta 3.26 0.32 -0.07; Cu 0.85 -0.08 3.46"}, "at_the_top": {"neighbours": {"Cu": {"count": 4, "shortest_Å": 2.44, "mean_Å": 2.63}, "Ta": {"count": 8, "shortest_Å": 2.38, "mean_Å": 3.04}}, "charge_e": 0.53, "volume_Å³": 12.7, "moment_μB": 1.4, "cell's_moment_μB": 1.4, "moment's_size_in_each_method_μB": {"r²SCAN": 1.4, "PBEsol": 0.0, "RPBE": 0.4}, "atoms_near": "Ta 1.35 0.95 -1.71; Cu -1.95 -1.06 -1.01; Cu -1.66 -1.01 1.52; Ta 1.19 -0.05 2.22; Cu -1.01 1.92 -1.38; Ta 2.61 -1.14 -0.08; Cu -0.69 -0.24 -2.96; Ta -1.53 1.35 2.51; Ta -3.01 1.17 0.02; Ta 0.21 -3.03 1.14; Cu 0.96 3.23 -0.25; Ta 2.88 1.63 0.70; Ta 0.21 -2.87 -1.95"}, "moving_most_across_the_top": "the guest", "at_the_end": {"neighbours": {"Cu": {"count": 4, "shortest_Å": 2.5, "mean_Å": 2.76}, "Ta": {"count": 8, "shortest_Å": 2.56, "mean_Å": 2.9}}, "charge_e": 0.34, "volume_Å³": 12.9, "moment_μB": 1.1, "cell's_moment_μB": 1.2, "moment's_size_in_each_method_μB": {"r²SCAN": 1.1, "PBEsol": 0.0, "RPBE": 0.5}}, "jump_Å": 2.98, "neighbours_left_behind": 7, "other_atoms_that_moved_over_1_Å": [], "band": [[0.0, 0.0], [0.2, 0.08], [0.4, 0.27], [0.9, 0.74], [1.5, 1.01], [2.1, 0.83], [2.7, 0.49], [3.0, 0.43]], "moved_with_spin": true, "rise_in_the_cell's_pressure_from_start_to_top_GPa": 0.32, "estimated_change_at_a_relaxed_volume_eV": {"barrier": 0.01}}}], "run_times": ["r²SCAN relaxations and elastic bands in our DFT code, for a hop into a vacancy, 3 runs (99 atoms): 32 to 36 s each on one H200.", "searches for lower electronic states, and single points in r²SCAN, PBEsol and RPBE, in our DFT code, 6 runs (99 to 100 atoms): 49 to 163 s each on one H200.", "a search for paths on the learned potential PET-MAD-S 1.6, 4 runs (99 atoms): 53 to 603 s each on 4 vCPUs (AMD EPYC).", "r²SCAN relaxations and elastic bands in our DFT code, for a hop into a vacancy, 5 runs (99 atoms): 32 to 117 s each on one H100.", "searches for lower electronic states, and single points in r²SCAN, PBEsol and RPBE, in our DFT code, 9 runs (99 to 100 atoms): 47 to 158 s each on one H100.", "r²SCAN relaxations in our DFT code, of a guest on the host's site, 4 runs (100 atoms): 739 to 1,446 s each on 8 vCPUs (AMD EPYC 9755).", "r²SCAN relaxation of an element's crystal in our DFT code, 3 runs (1 atoms): 9 to 11 s each on 8 vCPUs (AMD EPYC).", "PBEsol relaxation of an element's crystal in our DFT code, 3 runs (1 atoms): 7 to 8 s each on 8 vCPUs (AMD EPYC).", "RPBE relaxation of an element's crystal in our DFT code, 3 runs (1 atoms): 8 to 9 s each on 8 vCPUs (AMD EPYC)."]}